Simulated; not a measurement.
{"material": "amorphous In₉₀Sn₁₀ oxide", "nominal_atomic_percent": {"In": 35.29, "O": 60.78, "Sn": 3.92}, "how_its_cells_were_made": "The learned potential PET-MAD-S 1.6 cooled 6 melts of about 102 atoms (starting temperature 3300 to 3700 K) at 75 to 660 K/ps, with its pressure corrected to DFT's, to 45% of their starting temperature, and then to 300 K in a few ps. VASP, in r²SCAN+rVV10 without spin, then relaxed each glass's atoms and volume at 0 K. Springs kept the hot anions from pairing. So fast a quench leaves more disorder than a real glass has, and the composition may really crystallise or unmix.", "cell": "Number 6 of 6. One cell's values scatter about the glass's.", "atoms_in_the_cell": {"In": 36, "O": 62, "Sn": 4}, "structure": {"method": "A learned potential's quench, last relaxed in r²SCAN+rVV10 by our DFT code.", "cubic_cell_side_angstrom": 11.105, "positions_angstrom": {"In": [[1.4, 0.24, 1.73], [10.51, 2.74, 7.64], [8.34, 6.33, 0.96], [0.13, 0.07, 9.67], [5.01, 3.58, 5.08], [4.98, 0.86, 1.08], [8.77, 0.11, 1.32], [4.87, 3.71, 0.1], [9.55, 8.76, 3.06], [10.34, 2.22, 4.26], [7.64, 2.98, 2.43], [9.18, 7.46, 6.6], [3.46, 9.66, 9.97], [0.27, 8.53, 0.36], [2.04, 1.66, 6.36], [2.55, 6.06, 0.25], [5.71, 6.64, 6.19], [7.93, 1.73, 10.09], [5.7, 9.14, 1.94], [2.08, 2.57, 9.7], [7.12, 4.67, 8.47], [8.39, 4.89, 4.84], [7.73, 1.84, 6.74], [0.8, 7.81, 8.29], [10.58, 5.46, 9.72], [10.88, 3.09, 0.83], [3.19, 9.12, 6.46], [2.5, 7.99, 3.37], [11.07, 5.55, 2.54], [7.35, 10.78, 4.2], [8.71, 8.9, 9.6], [3.61, 0.36, 3.94], [1.07, 5.54, 5.77], [3.46, 4.97, 8.01], [2.49, 3.4, 2.94], [10.28, 10.46, 6.3]], "O": [[9.8, 6.88, 8.54], [6.45, 7.43, 1.06], [3.3, 2.38, 4.72], [1.55, 4.36, 1.24], [9.23, 11.07, 10.33], [4.0, 1.75, 10.38], [9.58, 3.97, 3.23], [9.52, 0.82, 7.52], [1.46, 5.07, 3.85], [7.13, 4.95, 1.91], [6.87, 0.76, 8.53], [5.68, 2.69, 1.67], [6.5, 8.79, 9.5], [10.11, 6.02, 5.43], [6.92, 0.49, 0.41], [5.31, 5.96, 8.49], [10.8, 9.21, 9.4], [8.94, 2.31, 0.8], [0.85, 1.49, 11.1], [0.96, 6.86, 10.27], [2.36, 9.14, 8.29], [9.21, 3.06, 5.89], [4.19, 5.22, 6.09], [8.61, 1.13, 3.31], [7.73, 9.62, 2.44], [10.06, 5.09, 0.6], [4.28, 4.55, 3.29], [3.16, 1.43, 2.12], [9.3, 8.1, 0.33], [2.27, 10.04, 3.16], [0.16, 3.57, 9.52], [3.35, 2.72, 7.86], [10.62, 10.12, 1.85], [4.61, 5.64, 0.73], [5.27, 8.62, 6.6], [5.46, 10.89, 3.19], [0.87, 3.44, 6.3], [1.6, 5.92, 7.72], [6.95, 3.28, 4.45], [8.98, 9.49, 4.9], [7.42, 5.95, 10.14], [1.09, 1.26, 8.28], [0.34, 0.76, 5.29], [2.4, 7.56, 5.35], [1.64, 10.09, 11.05], [7.61, 5.86, 6.75], [6.62, 6.27, 4.32], [4.51, 7.69, 2.95], [4.41, 10.04, 0.65], [0.58, 2.13, 2.64], [5.93, 2.93, 7.03], [3.78, 7.6, 10.33], [3.12, 4.42, 10.01], [9.43, 6.79, 2.81], [6.16, 3.15, 9.7], [11.02, 8.58, 6.54], [1.31, 7.26, 1.82], [8.61, 3.19, 8.61], [3.22, 11.06, 5.91], [8.24, 9.17, 7.53], [4.56, 10.81, 8.43], [6.67, 0.11, 6.06]], "Sn": [[5.53, 5.94, 2.61], [5.69, 7.04, 10.25], [5.03, 1.74, 8.54], [6.35, 9.97, 7.73]]}}, "density": {"method": "The volume that VASP's r²SCAN+rVV10 gave after the learned potential's quench.", "known_error": "It was 4% from the measured density (root mean square) in 45 oxide glasses and dense films.", "g_per_cm3": 6.79}, "thermal_conductivity": {"method": "Calculated by the harmonic theory of Allen and Feldman, in r²SCAN+rVV10 without spin, by our plane-wave PAW DFT code. That relaxed the cell's atoms again at its volume, to 0.003 eV/Å, and found its force constants by perturbation theory, at 500 eV and Γ. They were interpolated to 4×4×4 wavevectors, with the long-ranged forces of the Born charges. A mode's diffusivity sums its couplings to the others by the heat flux, and we gave that sum's delta function a Gaussian's standard deviation of 0.95 meV, which is four spacings of the lower half of the modes. The modes have Bose–Einstein statistics, and the structure is frozen at every temperature. Anharmonicity, the long free paths of sound waves, any electrons' heat and a film's interfaces are left out.", "known_error": "It usually reads low, and it failed its check on films. For about 55 bulk oxide glasses at room temperature, it gave a median 0.8 of the measured value, and 0.65 to 1.1 for eight in ten. About a quarter of those were measured as diffusivities, which we multiplied by our own heat capacities. For 19 oxide and nitride films the median was 0.8 too, but that range was 0.5 to 1.6, and it predicted the changes between one laboratory's films no better than assuming none. In–Zn and In–Ga–Zn oxides read 0.45 to 0.75, and no oxide of Hf or Zr could be checked. Other temperatures are nearly unchecked, and the cold values can be much lower still, as Si₃N₄'s was at 100 K.", "at_300_k_w_per_m_k": 0.782, "along_x_y_and_z_at_300_k_w_per_m_k": [0.822, 0.771, 0.753], "by_temperature_w_per_m_k": {"100 K": 0.447, "150 K": 0.583, "200 K": 0.675, "250 K": 0.739, "300 K": 0.782, "400 K": 0.834, "500 K": 0.862, "600 K": 0.879}}, "dielectric_response": {"method": "Perturbation theory in r²SCAN+rVV10 by our DFT code, on a shifted 2×2×2 mesh, with the ions' part from the harmonic modes at Γ. One soft mode can dominate that part in a cell.", "known_error": "These weren't themselves checked against measurements. In 356 oxide cells both constants were a median 2% above those of a method in VASP, whose static constant erred by about 25% against measured oxides. That one was 1.6 to 1.8 times too high for five of nine films with much La or Zr, and only 0.4 to 0.6 of the four highest measured constants, those of Nb₂O₅, SrTa₂O₆, LaLuO₃ and a bismuth borate.", "electronic_dielectric_constant": 4.51, "static_dielectric_constant": 15.6, "mean_born_charges_e": {"In": 3.24, "O": -2.14, "Sn": 4.05}}, "notes_on_the_results": {"remarks": ["4 of the 6 melts showed Bragg peaks at first, and ended amorphous only when cooled again, faster."]}, "run_times": ["r²SCAN+rVV10 relaxation, perturbation theory with a field and Allen–Feldman sums in our DFT code (102 atoms): 720 s on 16 vCPUs (AMD EPYC)."]}